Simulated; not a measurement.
{"formula": "Am2Ti3O8", "space_group": "C2/m", "property": "band gap", "method": {"name": "HSE06, without phonons or spin–orbit coupling", "program": "our DFT code", "known_error": "We have no test on such magnets, and in our tests on four magnetic dioxides of actinides HSE06 missed the measured gap by 0.3 eV on average."}, "notes": ["The least direct gap is taken within one spin.", "With americium this gap may depend on the code: in our one test, of its diiodide, VASP's was 0.4 eV narrower than our DFT code's.", "HSE06's band edges were sought on its k-mesh, at points where the ground state's bands lie at or near their edges, and where its own levels pointed to a narrower gap. So a place that symmetry doesn't fix is usually taken from those bands, and is only rough.", "HSE06 with spin–orbit coupling isn't set up here for magnets.", "Spin–orbit coupling, which is left out, splits a partly filled f shell, and may change this gap markedly.", "Coordinates of k are in the reciprocal axes of the conventional cell.", "The remaining notes are on the crystal's structure and ground state.", "Nearly all the compounds of Am from which the hull is built are copies of like elements' compounds, so a missing competing phase is likelier than usual.", "A partly filled 5f shell has several states in r²SCAN, and a calculation can end in one that is up to 0.1 eV per atom above the lowest, with another gap and another ranking of the magnetic orders. In our tests against measurement, r²SCAN bound trivalent americium too weakly, by about 0.8 eV for each Am atom, and tetravalent by 0.4. So it can make americium divalent where it really isn't.", "The ground state's moments on americium are the spins alone, without the orbital moments that spin–orbit coupling brings. In trivalent americium, the usual kind, the orbital moment cancels the spin, so americium may really have no moment.", "r²SCAN puts the filled 5f levels of americium too high and the empty ones too low, which can close a gap, and then makes its magnetic order unreliable.", "r²SCAN+U can choose the wrong magnetic order, or give one to a crystal that really has none."], "caution": "The crystal's structure or ground state is in some doubt; see the notes after the results.", "structure": {"cell": {"a": 11.391, "b": 6.17, "c": 5.156, "beta": 110.5}, "sites": [["Am", "4i", 0.2774, 0, 0.8311], ["Ti", "2a", 0, 0, 0], ["Ti", "4h", 0, 0.2635, 0.5], ["O", "4i", 0.0959, 0, 0.4023], ["O", "4i", 0.3957, 0, 0.5388], ["O", "8j", 0.1033, 0.2187, 0.8961]], "relaxed_in": "r²SCAN+U (U = 1.4 eV on Ti)", "starting_structure": "a guess, made by putting other elements into another crystal's structure, with its cell estimated from like compounds, by learned potentials and a fit to DFT's volumes"}, "values": {"band_gap_eV": 0.22, "gap_type": "indirect", "valence_top_at": "zone-boundary point k = (1, 0, 0)", "conduction_bottom_at": "Γ", "least_direct_gap_eV": 0.29, "least_direct_gap_at": "near k = (0.36, 0, 0.18)", "band_gap_with_spin_orbit_eV": null, "sizes_of_the_largest_moments_within_atomic_spheres_μB": {"Am": 5.85, "Ti": 0.2}}, "ground_state": {"method": "r²SCAN+U", "program": "our DFT code", "energy_above_hull_meV_per_atom": 26, "band_gap_eV": 0.0, "band_gap_with_spin_orbit_eV": 0.0, "magnetic_order": "ferromagnetic"}, "notes_on_the_results": {"notes": ["Both edges belong to the majority spin.", "The remaining notes are on the crystal's structure and ground state.", "The crystal comes out as a metal with its U, which suits insulators: a U favours moments, and an order of charges or orbitals that would open a gap can be missed.", "Spin–orbit coupling takes the ground state's density of states at the Fermi level from 0.18 to 0.52 per eV per atom. So large a change may come from a sharp peak, and is then unreliable."]}, "run_times": {"this_property": ["Our DFT code, HSE06 single point with band energies, 2 runs (13 atoms, 100 k-points, bands at 10 k-points, spin-polarised): 8.2 to 12 min each on 16 vCPUs.", "Our DFT code, PBEsol+U single point (13 atoms, 16 k-points, spin-polarised): 10 s on 4 vCPUs (Intel Xeon).", "Our DFT code, HSE06 single point (13 atoms, 100 k-points, spin-polarised): 5.7 min on 16 vCPUs (Intel Xeon).", "Together these used 7.0 vCPU-hours."]}}